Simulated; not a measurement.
{"formula": "C14H9Cl2N", "space_group": "P-1", "property": "orbital make-up of the electronic states", "method": {"name": "r²SCAN+rVV10, with Löwdin's projections of the states", "program": "our DFT code", "known_error": "In our tests on 61 crystals, our DFT code and VASP agreed within 0.05 eV on a centre and 1 point on a share nine times in ten, but another choice of orbitals often changes a share by 10 to 60% of itself, and typically moves a centre by 0.1 eV, or by 0.3 for an early metal's d and 0.7 for a metal's p."}, "notes": ["Our DFT code projects the states on free atoms' orbitals, made orthogonal by Löwdin's method, and our own script averages over energy, so counts and shares are approximate.", "A shell's centre is the mean energy of the middle 80% of its filled states, over all its element's atoms, and its marks are the means around their 10% and 90% points. Its count includes its share of the bonds, so a formally empty shell has one too.", "What a shell has below the lowest energy that is counted, as in the 2s bands of N, O and F, is left out, so its count can be short.", "Energies are from the valence-band top, and states are counted down to −12 eV. A shell may have gaps between its marks, so its centre is a mean and needn't be a level. Weight in a distant band can pull a mark far out, and the centre too.", "The shares of the highest filled and the lowest empty state are means over any states that are degenerate with them. Those within 0.3 eV can differ, since a flatter band nearby can outweigh that state.", "The rest of the states lies in shells that aren't named, such as most elements' outer s, or in no orbital, as between the atoms.", "The remaining notes are on the crystal's structure and ground state.", "In a crystal of molecules, the gap in r²SCAN+rVV10 was typically 35 to 45% narrower than by G₀W₀ in our tests."], "structure": {"cell": {"a": 6.801, "b": 8.074, "c": 10.525, "alpha": 78.08, "beta": 76.53, "gamma": 85.67}, "sites": [["C", "2i", 0.0116, 0.1778, 0.3211], ["C", "2i", 0.0451, 0.2487, 0.5317], ["C", "2i", 0.0784, 0.3113, 0.7271], ["C", "2i", 0.0947, 0.1065, 0.208], ["C", "2i", 0.1153, 0.61, 0.2465], ["C", "2i", 0.1308, 0.1775, 0.4156], ["C", "2i", 0.154, 0.6802, 0.4519], ["C", "2i", 0.1886, 0.7504, 0.6579], ["C", "2i", 0.1962, 0.5328, 0.128], ["C", "2i", 0.2297, 0.6087, 0.339], ["C", "2i", 0.2685, 0.682, 0.5488], ["C", "2i", 0.2888, 0.0383, 0.1888], ["C", "2i", 0.3284, 0.1082, 0.3934], ["C", "2i", 0.4065, 0.0394, 0.282], ["H", "2i", 0.003, 0.1066, 0.1363], ["H", "2i", 0.0794, 0.482, 0.0933], ["H", "2i", 0.2761, 0.7511, 0.7316], ["H", "2i", 0.312, 0.4357, 0.1453], ["H", "2i", 0.3503, 0.9822, 0.1022], ["H", "2i", 0.3812, 0.5519, 0.3236], ["H", "2i", 0.4223, 0.6301, 0.5319], ["H", "2i", 0.4168, 0.1095, 0.4662], ["H", "2i", 0.442, 0.017, 0.7323], ["N", "2i", 0.1573, 0.2462, 0.6227], ["Cl", "2i", 0.2292, 0.2986, 0.8434], ["Cl", "2i", 0.3224, 0.6908, 0.9882]], "relaxed_in": "r²SCAN+rVV10", "starting_structure": "a measured one from the Crystallography Open Database"}, "values": {"filled_shells": {"C 2p": {"electrons_per_atom": 2.8, "centre_eV": -5.06, "lower_mark_eV": -9.6, "upper_mark_eV": -1.2}, "H 1s": {"electrons_per_atom": 0.7, "centre_eV": -5.9, "lower_mark_eV": -9.9, "upper_mark_eV": -3.0}, "N 2p": {"electrons_per_atom": 3.5, "centre_eV": -3.85, "lower_mark_eV": -9.5, "upper_mark_eV": -1.3}, "Cl 3p": {"electrons_per_atom": 5.1, "centre_eV": -3.22, "lower_mark_eV": -6.4, "upper_mark_eV": -1.9}}, "shares_within_0.3_eV_of_the_valence_band_top_percent": {"C 2p": 96, "Cl 3p": 3, "N 2p": 1, "the rest": 1}, "shares_within_0.3_eV_of_the_conduction_band_bottom_percent": {"C 2p": 77, "N 2p": 13, "Cl 3p": 5, "H 1s": 1, "the rest": 5}, "shares_of_the_highest_filled_state_percent": {"C 2p": 96, "Cl 3p": 3, "N 2p": 1, "the rest": 1}, "shares_of_the_lowest_empty_state_percent": {"C 2p": 75, "N 2p": 14, "Cl 3p": 5, "H 1s": 1, "the rest": 5}}, "ground_state": {"method": "r²SCAN+rVV10", "program": "our DFT code", "energy_above_hull_meV_per_atom": 222, "magnetic_order": "none"}, "notes_on_the_results": {"notes": ["The remaining notes are on the crystal's structure and ground state.", "Its volume ends 6% smaller than in the measured structure from which it began. The calculation leaves out thermal and zero-point expansion."]}, "run_times": {"this_property": ["Our DFT code, r²SCAN+rVV10 single point with density of states (52 atoms, 48 k-points, 378-point k-mesh for the density of states): 2.1 min on 16 vCPUs (AMD EPYC)."]}}